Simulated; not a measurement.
{"formula": "RbLiPuTe3", "space_group": "Cmcm", "property": "electric field gradients and quadrupole couplings", "method": {"name": "r²SCAN+rVV10", "program": "our DFT code", "known_error": "In our tests on 74 crystals, none a known magnet or with a U, 83 quadrupole couplings lay typically 10% from the measured ones, but small ones can be far off, and in four salts with nearly degenerate d orbitals Fe's Mössbauer splittings were mostly 1.6 to 3 times too large."}, "notes": ["The gradients are for atoms at rest. Vzz is the tensor's principal value of largest size. A coupling is the size of eQVzz/h, for the isotope's tabulated quadrupole moment Q (Stone, IAEA, INDC(NDS)-0833, 2021). A site's number counts its element's sites in the structure's order.", "Spin–orbit coupling is left out, which can move the gradients at and beside Pu and Te. In our tests it moved some heavy elements' by next to nothing, and Bi's in Bi₂Se₃ by over half.", "The gradients are those of the magnetic state, whose order, uneven filling of the orbitals or slight distortion can give a site a gradient or an asymmetry that the structure's symmetry forbids. Where it makes a site's atoms differ, the largest is given. An NQR line leaves out the hyperfine field of that order, which would split it.", "The remaining notes are on the crystal's structure and ground state.", "A partly filled 5f shell has several states in r²SCAN, and a calculation can end in one that is up to 0.1 eV per atom above the lowest, with another gap and another ranking of the magnetic orders.", "The ground state's band edges weren't searched for again with spin–orbit coupling, so its gap with that may be too wide. The ground state's two gaps alone don't show whether spin–orbit coupling has inverted the bands.", "r²SCAN+rVV10 can choose the wrong magnetic order, or give one to a crystal that really has none."], "caution": "Some of these results are doubtful; see the notes after them.", "values": {"sites": {"Rb": {"Vzz_1e21_V_per_m2": 0.61, "asymmetry": 0.14, "isotope": "87Rb", "quadrupole_coupling_size_MHz": 1.98, "highest_NQR_line_MHz": 0.992}, "Li": {"Vzz_1e21_V_per_m2": -0.043, "asymmetry": 0.69, "Vzz_axis": "along c", "isotope": "7Li", "quadrupole_coupling_size_MHz": 0.041, "highest_NQR_line_MHz": 0.022}, "Pu": {"Vzz_1e21_V_per_m2": null}, "Te1": {"Vzz_1e21_V_per_m2": -2.47, "asymmetry": 0.95}, "Te2": {"Vzz_1e21_V_per_m2": -4.26, "asymmetry": 0.35}}}, "structure": {"cell": {"a": 4.554, "b": 15.359, "c": 11.657}, "sites": [["Rb", "4c", 0, 0.2539, 0.25], ["Li", "4c", 0, 0.5385, 0.25], ["Pu", "4a", 0, 0, 0], ["Te", "4c", 0, 0.9392, 0.25], ["Te", "8f", 0, 0.3713, 0.5478]], "relaxed_in": "r²SCAN+rVV10", "starting_structure": "a calculated one from the Open Quantum Materials Database"}, "ground_state": {"method": "r²SCAN+rVV10", "program": "our DFT code", "energy_above_hull_meV_per_atom": 49, "magnetic_order": "antiferromagnetic"}, "repeats": [{"of": "a calculation of field gradients", "report": ["Where the record gives no value, any figure that this repeat has for it isn't a value either.", "Electric field gradients at Li, by VASP in r²SCAN+rVV10, for the crystal at rest. Vzz is the tensor's principal value of largest size, in 10²¹ V/m², and η its asymmetry. C_Q is the size of eQVzz/h, for ⁷Li, which has spin 3/2 and Q = −40 mb. Every atom is held where it was in our DFT code's calculation of the field gradients.", "Li: Vzz = −0.047 along c and η = 0.70, so ⁷Li has C_Q = 0.046 MHz and its NQR line at 0.025 MHz.", "Vzz at other sites: Rb +0.60, Pu −11.3, Te1 +2.40, Te2 −3.89. Vzz at Pu is unsure, since the f shell may be partly filled, and this calculation can't be relied on for which of its orbitals are filled.", "Spin–orbit coupling is left out, which can move the gradients at and beside Pu and Te.", "In our tests in r²SCAN, gradients of under 10²¹ V/m² differed between the two codes by 0.09 × 10²¹ or more at one site in ten.", "The number of sites follows from the structure, which the repeat holds, so it isn't checked."]}], "notes_on_the_results": {"notes": ["In 10²¹ V/m², Vzz comes out as −19.2 (asymmetry 0.32) at Pu. That isn't given as a value, since the f shell may be partly filled, and this calculation can't be relied on for which of its orbitals are filled.", "Where the asymmetry is near 1, Vzz's sign and axis say little.", "The remaining notes are on the crystal's structure and ground state.", "The ground state's moments on plutonium are the spins alone, without the orbital moments that spin–orbit coupling brings. The real moments on plutonium, and their order, may be quite different, or they may vanish.", "In r²SCAN+rVV10, a gap as narrow as this crystal's is often half the real one, or less."]}, "run_times": {"this_property": ["Our DFT code, r²SCAN+rVV10 single point with electric field gradients (24 atoms, 60 k-points, spin-polarised): 1.9 min on 16 vCPUs (Intel Xeon)."]}}